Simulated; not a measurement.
{"formula": "SrLaAg2Ge2", "space_group": "P-3m1", "property": "electric field gradients and quadrupole couplings", "method": {"name": "r²SCAN", "program": "dft", "known_error": "In our tests on 74 crystals, 83 quadrupole couplings of various elements lay typically 10% from the measured ones, and within 25% four times in five, though small ones can be far off."}, "notes": ["The gradients are for atoms at rest. Vzz is the tensor's principal value of largest size. A coupling is the size of eQVzz/h, for the isotope's tabulated quadrupole moment Q (Stone, IAEA, INDC(NDS)-0833, 2021)."], "caution": "Some of these results are doubtful; see the notes after them.", "structure": {"cell": {"a": 4.497, "c": 8.563}, "sites": [["Sr", "1a", 0, 0, 0], ["La", "1b", 0, 0, 0.5], ["Ag", "2d", "1/3", "2/3", 0.251], ["Ge", "2d", "1/3", "2/3", 0.7314]], "relaxed_in": "r²SCAN", "starting_structure": "a guess, made by putting other elements into another crystal's structure, and relaxing or resizing it with learned potentials"}, "values": {"sites": {"Sr": {"Vzz_1e21_V_per_m2": -2.1, "asymmetry": 0.0, "isotope": "87Sr", "quadrupole_coupling_size_MHz": 15.5, "highest_NQR_line_MHz": 2.58}, "La": {"Vzz_1e21_V_per_m2": 1.99, "asymmetry": 0.0, "Vzz_axis": "along c", "isotope": "139La", "quadrupole_coupling_size_MHz": 9.94, "highest_NQR_line_MHz": 2.13}, "Ag": {"Vzz_1e21_V_per_m2": 14.6, "asymmetry": 0.0}, "Ge": {"Vzz_1e21_V_per_m2": -4.45, "asymmetry": 0.0, "isotope": "73Ge", "quadrupole_coupling_size_MHz": 21.1, "highest_NQR_line_MHz": 3.52}}}, "ground_state": {"method": "r²SCAN", "program": "dft", "energy_above_hull_meV_per_atom": 8, "magnetic_order": "none"}, "notes_on_the_results": {"notes": ["At Sr, Ag and Ge, a coarser mesh of k-points may change the gradient by up to a quarter, or by 0.04 × 10²¹ V/m² where it is small."]}, "run_times": {"this_property": ["r²SCAN single point with electric field gradients (6 atoms, 3,087 k-points): 11 s on 16 vCPUs (AMD EPYC).", "r²SCAN single point with electric field gradients (6 atoms, 1,536 k-points): 25 s on 4 vCPUs (AMD EPYC).", "Together these used 4.6 vCPU-minutes."]}}